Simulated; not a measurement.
{"formula": "La6WO12", "space_group": "R-3", "property": "point defect", "of": {"defect": "O vacancy", "site": ["O", "18f", 0.0372, 0.8095, 0.4045]}, "method": {"name": "r²SCAN supercell at one k-point, searched from several starting structures in PBEsol, corrected for its size, and set against HSE06's band edges", "program": "VASP 6.6.1, with our DFT code for the band edges and the permittivity, our DFT code for the search for higher spins, and pydefect 0.10.1 for the correction", "known_error": "Seven anion vacancies' levels were 0.6 eV from measured ones on average; formation energies were 0.5 eV off for Schottky and Frenkel pairs, nearly all in halides, and a like calculation of neutral oxygen vacancies was 0.8 eV off."}, "notes": ["The remaining notes are on the crystal's structure and ground state.", "In a wide-gap oxide of Ti, V, Nb, Ta, Mo or W, the gap in r²SCAN is typically 0 to 15% below the measured edge of absorption, by our tests."], "caution": "Some of these results are doubtful; see the notes after them.", "values": {"host_band_gap_eV": 4.57, "stable_charges": [2, 1, 0], "further_charges_may_be_stable": true, "transition_levels": [{"charges": "+2/+1", "above_valence_band_eV": 3.57, "below_conduction_band_eV": 1.0}, {"charges": "+1/0", "above_valence_band_eV": null, "below_conduction_band_eV": null}], "formation_energy_with_fermi_level_at_valence_band_top_eV": {"+2": -5.02, "+1": -1.45, "0": null}, "formation_energy_with_fermi_level_in_mid_gap_eV": -0.45, "growth_for_these_energies": {"favours_the_defect": "most", "chemical_potentials_from_elements_at_0_K_eV": {"O": -3.78}, "in_equilibrium_with": ["elemental W", "solid La₂O₃ from the Materials Project"]}, "opposite_growth": {"chemical_potentials_from_elements_at_0_K_eV": {"O": -1.1}, "in_equilibrium_with": ["O₂ gas at 1000 K and 1 bar"], "adds_to_formation_energy_eV": 2.68}, "unpaired_electrons": {"+2": 0, "+1": 1, "0": null}, "capture_of_a_carrier": {"charge_before": 1, "captures": "hole", "zero_phonon_line_eV": 3.57, "relaxation_energy_eV": 0.73, "mean_phonon_energy_meV": 47, "huang_rhys_factor": 15.7, "classical_barrier_to_nonradiative_capture_eV": 2.74, "emission_peak_if_radiative_eV": 2.83, "emission_width_at_300_K_eV": 0.51}}, "structure": {"cell": {"a": 10.305, "c": 9.935}, "sites": [["La", "18f", 0.0477, 0.7916, 0.6487], ["W", "3a", 0, 0, 0], ["O", "18f", 0.0372, 0.8095, 0.4045], ["O", "18f", 0.04, 0.8649, 0.8937]], "relaxed_in": "r²SCAN", "starting_structure": "a calculated one from the Alexandria database"}, "ground_state": {"method": "r²SCAN", "program": "our DFT code", "energy_above_hull_meV_per_atom": 0, "magnetic_order": "none"}, "notes_on_the_results": {"notes": ["Charges from +2 to 0 were calculated, in a supercell of 57 atoms whose images lie 9.9 Å apart. There, at one mean-value k-point, away from Γ, VASP relaxed six defect structures with PBEsol, and then, with r²SCAN, the best at each charge that the defect held. A relaxation stops, often at its first step in the second functional, once it is predicted to gain under 4 meV more in the first or 8 meV in the second, and that gain is counted. One that runs out of steps may have up to 50 meV left. The size correction (after Kumagai and Oba) uses a static permittivity of 20 to 29 by axis. Of two sites it is on the one that is lowest at a charge of +2, by 0.06 eV in PBEsol. Its other charges were started only there, and on another site its levels may differ.", "Aligned by the mean electrostatic potential, HSE06's valence-band top lies 0.66 eV below r²SCAN's, and its conduction-band bottom 0.42 eV above r²SCAN's, whose gap is 3.49 eV with the supercell's settings. These values leave out spin–orbit coupling, which narrows the ground state's gap by 0.10 eV. Unless it is said below, a deep level stays put while those edges move, so its depth changes by that edge's shift.", "At a charge of +2, its 4 nearest La (at first 2.33 to 2.44 Å away) move by 0.1 to 0.3 Å outwards, and its nearest O (at first 2.84 Å away) moves about 0.25 Å inwards. At a charge of +1, with one unpaired electron and 80% of the atoms' spin on four La and one W, its 4 nearest La (at first 2.33 to 2.44 Å away) move about 0.1 Å outwards, and its nearest O (at first 2.84 Å away) moves about 0.15 Å inwards. At a charge of 0, with two unpaired electrons and 61% of the atoms' spin on one W, its 4 nearest La (at first 2.33 to 2.44 Å away) move about 0.1 Å outwards, and its nearest O (at first 2.84 Å away) moves about 0.15 Å inwards.", "Where a closed shell's last filled and first empty orbitals lay close in energy and were at least partly localised, our DFT code relaxed it in r²SCAN both without spin and as a triplet. For the charge of 0, where they lay 0.10 eV apart, the triplet was then relaxed in VASP too, and there it lies 0.50 eV lower than the closed shell, and so takes its place. No state with opposed spins and no net moment was sought.", "At a charge of +1 the defect can capture a hole from the valence-band top, which frees 3.57 eV. The atoms then move, by 2.7 amu^½ Å in mass-weighted distance, and give 0.73 eV to phonons, so the emission peaks at 2.83 eV. Of that relaxation, 0.34 eV is the correction for the cell's size, mostly for the ions' polarisation beyond it. The motion and its forces are only those within the cell. By the forces that set off that motion, the phonons' mean energy is 47 meV, and so the Huang–Rhys factor is 16. That makes the band 0.44 eV wide at half its height in the cold, and 0.51 eV at 300 K. The two states' parabolas cross 2.7 eV up, which is the classical barrier to capture without light. Any error in HSE06's gap passes into these energies. Stiff modes rule the phonons' mean energy, so the Huang–Rhys factor is a lower bound. The hole is taken from its band's edge, though by this method it first traps itself in this crystal, by 0.69 eV, which would lower the zero-phonon line by as much. In our tests in GaN, this method's emission peaks were 0.15 to 0.9 eV too low.", "No run was made at a negative charge, since the search stops where PBEsol shows no level of the defect's own for more electrons, so such a state isn't ruled out.", "O₂ is taken as no richer than at 1000 K and 1 bar, and all else is at 0 K. With the Fermi level near enough to the valence-band top its energy is below zero, so it would form until it had pushed the Fermi level back.", "The charge +1 is stable by only 0.12 eV, which is within this method's error, so it may not be stable at all. Each charge's spin was chosen at a k-point that splits degenerate levels, and in PBEsol unless another came close there or a triplet was run as above, so a higher one may be the true one. In such a compound of W, HSE06's gap may be too wide as well as too narrow, and the levels' depths err with it. The edges' error also passes into the formation energies of charged states, and of those with a shallow or localised carrier.", "At some charges this defect may have a lower structure than the one that is described here, on this site or another. So the values that this is likeliest to change aren't given, and the others are for the structures that were found."]}, "run_times": {"this_property": ["Our DFT code, r²SCAN single point (19 atoms, 54 k-points): 10 s on 4 vCPUs (AMD EPYC).", "Our DFT code, HSE06 single point with band energies (19 atoms, 3×3×3 k-mesh, bands at 3 k-points): 98 s on 16 vCPUs (AMD EPYC).", "Our DFT code, r²SCAN single point with band energies (19 atoms, 81 k-points, bands at 4 k-points): 17 s on 4 vCPUs (AMD EPYC).", "Our DFT code, r²SCAN DFPT Γ-point phonons, permittivity and Born charges with their ground state (19 atoms, 54 k-points, further k-points of its own for the field's response): 55 s on 16 vCPUs (AMD EPYC).", "pydefect, finite-size charge corrections, 8 runs: 2 to 3 s each on 4 vCPUs (AMD EPYC), summing to 22 s.", "Our DFT code, r²SCAN relaxation of a supercell's atoms, to compare its spins, 2 runs (56 atoms, 1 k-point): 2.1 min (3 steps) and 11 min (spin-polarised, 6 steps) on 4 vCPUs (Intel Xeon).", "Its runs, timed or not, include those on the perfect crystal, and any on an element, but not those behind its hull of competing phases."]}}